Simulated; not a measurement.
{"formula": "ZrNbCo2", "space_group": "P2_1/m", "property": "plasma frequency and Fermi velocity", "method": {"name": "r²SCAN", "program": "The DFT code and BoltzTraP2 26.3.1", "known_error": "In our tests on 28 metals, its plasma frequencies missed the measured ones by 13% in the median and were mostly too high, most of all in the magnets Fe and FeSn, at 1.7 and 2.6 times the measured."}, "notes": ["BoltzTraP2 interpolated the bands from 9632 irreducible k-points. The sums over the Fermi surface are at 300 K, without spin–orbit coupling. The plasma frequency is Drude's, unscreened. All electrons are taken to have one mean free path λ, which isn't calculated. Correlations that make electrons heavier are left out.", "These are the figures of the magnetic order that is given, and can change much with that order.", "The remaining notes are on the crystal's structure and ground state.", "r²SCAN puts the magnetic metals Cr, Fe and Co too low in energy beside many of their compounds, so one that has been made can seem unstable, most of all where that element is among its competing phases.", "r²SCAN can give a metal moments that are too large, or that the real one lacks, and can choose the wrong order."], "values": {"plasma_frequency_eV": 3.44, "rms_fermi_velocity_1e5_m_per_s": 3.18, "resistivity_times_mean_free_path_1e-16_ohm_m2": 14.3, "lowest_plasma_frequency_eV": 2.94, "highest_plasma_frequency_eV": 3.81, "resistivity_times_mean_free_path_along_best_axis_1e-16_ohm_m2": 12.4, "resistivity_times_mean_free_path_along_worst_axis_1e-16_ohm_m2": 19.0}, "structure": {"cell": {"a": 5.132, "b": 4.045, "c": 6.229, "beta": 108.56}, "sites": [["Zr", "2e", 0.2181, 0.25, 0.4246], ["Nb", "2e", 0.2244, 0.25, 0.9289], ["Co", "2e", 0.6681, 0.25, 0.2746], ["Co", "2e", 0.6836, 0.25, 0.8176]], "relaxed_in": "r²SCAN", "starting_structure": "a calculated one from the Alexandria database"}, "ground_state": {"method": "r²SCAN", "program": "dft", "energy_above_hull_meV_per_atom": 77, "magnetic_order": "antiferromagnetic"}, "notes_on_the_results": {"notes": ["The plasma frequency is 3.81 eV at 3° from c, 3.52 along b and 2.94 at 3° from the normal to the bc plane, with a root mean square of 3.44. On their own k-mesh, these sums have 0.69 states per eV and atom at the Fermi level.", "The resistivity times λ is 12.4 × 10⁻¹⁶ Ω m² at 3° from c, 13.1 along b and 19.0 at 3° from the normal to the bc plane, with a harmonic mean of 14.3."]}, "run_times": {"this_property": ["r²SCAN single point with band energies, 27 runs (8 atoms, 720 k-points, spin-polarised): from 40 s (bands at 176 k-points) to 65 s (bands at 688 k-points) on 16 vCPUs (AMD EPYC), summing to 25 min.", "BoltzTraP2, band interpolation and Boltzmann transport, 3 runs (8 atoms, 10 bands): from 5 s (176 irreducible k-points) to 10 s (1,208 irreducible k-points) on 4 vCPUs (AMD EPYC), summing to 20 s.", "BoltzTraP2, band interpolation and Boltzmann transport, 2 runs (8 atoms, 10 bands): 32 s (3,393 irreducible k-points) and 4.7 min (9,632 irreducible k-points) on 32 vCPUs (AMD EPYC).", "Together these used 9.6 vCPU-hours."]}}